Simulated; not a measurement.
{"formula": "HgIn2Te4", "space_group": "I-42m", "property": "an insulator's band gap by Slater's half-occupation idea, a semilocal stand-in for GW", "method": {"name": "the DFT-1/2 method, starting from the crystal as relaxed in r²SCAN+rVV10", "program": "VASP 6.6.1; Quantum ESPRESSO 7.5 for the free atoms' tabulated potentials", "run_in": "PBEsol-1/2", "in_general": "Ferreira, Marques and Teles's method (2008) adds to PBEsol the change in an atom's potential on losing half an electron, cut off to give the widest gap. It is self-consistent, without spin–orbit coupling. Against Tran and Blaha's measured gaps (2017), ours average 0.3 eV too wide for 32 semiconductors (at worst 1.0), and too narrow for five wide-gap oxides (0.5), seven wide-gap halides (1.0), and copper(I) oxide and halides (0.9). Quantum ESPRESSO's atomic code gives that change in the potential, and VASP the levels. Our own scripts trim the change, add it to the PAW data, choose the shells and radii, and find the band edges.", "caveats": ["Its base functional and its rule for d shells were kept here partly because the alternatives overshot measured gaps further, and this crystal may have been among those compared.", "Two orderings of Hg and In have been reported. This is the one in I-42m, and the one in I-4 is calculated apart."]}, "values": {"band_gap_in_PBEsol-1/2_in_eV": 1.26, "excess_of_the_least_direct_gap_over_the_band_gap_in_PBEsol-1/2_in_eV": 0}, "structure": {"cell": {"a": 6.217, "c": 12.663}, "sites": [["Hg", "2a", 0, 0, 0], ["In", "4d", 0, 0.5, 0.25], ["Te", "8i", 0.2794, 0.2794, 0.1131]], "relaxed_in": "r²SCAN+rVV10", "starting_structure": "a guess, made by ordering Hg and In as in a defect stannite, in the cell of an entry of the Crystallography Open Database"}, "notes_on_the_results": {"notes": ["Band gap in PBEsol-1/2, by VASP, on the structure that r²SCAN+rVV10 gave: 1.26 eV, direct, at Γ.", "In plain PBEsol, the valence top's projection on the atoms' orbitals is 85% Te p. Half an electron was taken from Te 5p.", "The radius was scanned on a coarser k-mesh, where plain PBEsol gives a gap of 0.40 eV. With Te 5p's potential cut off at 1.81, 2.12 and 2.47 Å, the gap is 1.04, 1.25 and 1.15 eV, so 2.17 Å was taken, at the peak of a curve through those.", "With the correction, the projection is 84% Te p at the valence top, and 43% In s, 27% Te p and 22% Te s at the conduction bottom.", "Band gap in r²SCAN+rVV10 itself, by our DFT code in the ground state: 0.86 eV, direct, at Γ."]}, "run_times": {"this_calculation": ["VASP, PBEsol-1/2 ground state and band-edge search, with the coarser runs that choose the correction (7 atoms, 75 k-points): 96 s on 16 vCPUs (Intel Xeon)."]}}